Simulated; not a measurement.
{"formula": "InPS4", "space_group": "I-4", "property": "the band gap in the modified Becke–Johnson potential, a semilocal stand-in for a hybrid", "method": {"name": "the mBJ potential, starting from the crystal as relaxed in r²SCAN", "program": "VASP 6.6.1", "run_in": "mBJ", "in_general": "Tran and Blaha's potential (2009) is made for gaps. It is self-consistent on the ground state's structure and magnetic order, without spin–orbit coupling. In our tests against measured gaps, it erred by 0.2 eV without bias for 29 common s–p semiconductors, where r²SCAN was 0.55 too low. mBJ averaged 0.7 too low for wide-gap insulators, 0.4 for empty d shells and 1.3 for copper(I). Open d shells can be far off. VASP gives the potential and its levels, and our own scripts find the band edges.", "caveats": ["The authors of mBJ fitted its two parameters to the measured band gaps of 23 solids, and this crystal may have been among them."]}, "structure": {"cell": {"a": 5.757, "c": 9.043}, "sites": [["In", "2a", 0, 0, 0], ["P", "2c", 0, 0.5, 0.25], ["S", "8g", 0.1953, 0.2688, 0.3693]], "relaxed_in": "r²SCAN", "starting_structure": "a measured one from the Crystallography Open Database"}, "values": {"band_gap_in_mBJ_in_eV": 3.37, "excess_of_the_least_direct_gap_over_the_band_gap_in_mBJ_in_eV": 0}, "notes_on_the_results": {"notes": ["Band gap in mBJ, by VASP, on the structure that r²SCAN gave: 3.37 eV, direct, at the zone-boundary point k = (0.5, 0.5, 0). Here k is in the reciprocal axes of the conventional cell.", "The potential's strength c, which follows from the cell's mean of |∇ρ|/ρ, is 1.27. Becke and Johnson's own potential has c = 1.", "Band gap in r²SCAN itself, by our DFT code in the ground state: 2.87 eV, indirect, from the zone-boundary point k = (0.5, 0.5, 0) to Γ."]}, "run_times": {"this_calculation": ["VASP, mBJ ground state and band-edge search (6 atoms, 4×4×4 k-mesh): 73 s on 16 vCPUs (Intel Xeon)."]}}